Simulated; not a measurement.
{"formula": "Ba8FeNb6O24", "space_group": "C2/m", "property": "orbital make-up of the electronic states", "method": {"name": "r²SCAN+U (U = 2.5 eV on Fe), with Löwdin's projections of the states", "program": "our DFT code", "known_error": "In our tests on eleven compounds of Cr to Ni, VASP's U, which acts on other orbitals than our DFT code's, gave the d states 1 to 9 points more of the valence edge, in one made the lowest empty state another band's, and moved the d states' centre up by up to 0.4 eV and the anion's p down by up to 0.6 in the five where those were compared, while another choice of orbitals often changes a share by 10 to 60% of itself."}, "notes": ["Our DFT code projects the states on free atoms' orbitals, made orthogonal by Löwdin's method, and our own script averages over energy, so counts and shares are approximate.", "A shell's centre is the mean energy of the middle 80% of its filled states, over all its element's atoms, and its marks are the means around their 10% and 90% points. Its count includes its share of the bonds, so a formally empty shell has one too.", "What a shell has below the lowest energy that is counted, as in the 2s bands of N, O and F, is left out, so its count can be short.", "Energies are from the valence-band top, and states are counted down to −12 eV, or −17 for Ba 5p. A shell may have gaps between its marks, so its centre is a mean and needn't be a level. Weight in a distant band can pull a mark far out, and the centre too.", "The U lowers the filled states of the shell that it acts on and raises the empty ones, so these figures depend on its size.", "The shares of the highest filled and the lowest empty state are means over any states that are degenerate with them. Those within 0.3 eV can differ, since a flatter band nearby can outweigh that state.", "The rest of the states lies in shells that aren't named, such as most elements' outer s, or in no orbital, as between the atoms. Most metals' empty p shells aren't projected on, so their neighbours' counts and shares take in part of that weight.", "The empty d shell of Ba is projected on for the shares, and not for the counts.", "The d shell of Ba is wide enough to take in part of the neighbours' states, so its weight in the filled states can be too high.", "These states are calculated without spin–orbit coupling, which would split Ba 5p.", "The remaining notes are on the crystal's structure and ground state.", "In our tests on oxides, the gap in r²SCAN with a U missed measured ones by 0.5 eV on average, and was about as often too wide as too narrow.", "r²SCAN+U can choose the wrong magnetic order, or give one to a crystal that really has none.", "With a U, an order of the d orbitals can distort a crystal far more than it really does."], "caution": "The crystal's structure or ground state is in some doubt; see the notes after the results.", "values": {"filled_shells": {"Ba 5p": {"electrons_per_atom": 5.9, "centre_eV": -11.98, "lower_mark_eV": -12.4, "upper_mark_eV": -10.6}, "Fe 3d": {"electrons_per_atom": 6.1, "centre_eV": -3.61, "lower_mark_eV": -6.0, "upper_mark_eV": -0.5}, "Nb 4d": {"electrons_per_atom": 2.6, "centre_eV": -4.9, "lower_mark_eV": -6.2, "upper_mark_eV": -3.6}, "O 2p": {"electrons_per_atom": 5.0, "centre_eV": -3.54, "lower_mark_eV": -5.6, "upper_mark_eV": -2.2}}, "shares_within_0.3_eV_of_the_valence_band_top_percent": {"Fe 3d": 83, "O 2p": 11, "Nb 4d": 5, "Ba 5d": 1, "the rest": 1}, "shares_within_0.3_eV_of_the_conduction_band_bottom_percent": {"Nb 4d": 71, "O 2p": 17, "Ba 5d": 5, "Fe 3d": 3, "the rest": 3}, "shares_of_the_highest_filled_state_percent": {"Fe 3d": 83, "O 2p": 13, "Nb 4d": 3, "Ba 5d": 1, "the rest": 1}, "shares_of_the_lowest_empty_state_percent": {"Nb 4d": 69, "O 2p": 16, "Ba 5d": 6, "Fe 3d": 5, "the rest": 5}}, "structure": {"cell": {"a": 10.062, "b": 5.812, "c": 18.932, "beta": 90.28}, "sites": [["Ba", "4i", 0.0029, 0, 0.8138], ["Ba", "4i", 0.3301, 0, 0.0619], ["Ba", "4i", 0.3329, 0, 0.456], ["Ba", "4i", 0.3351, 0, 0.6821], ["Fe", "2a", 0, 0, 0], ["Nb", "4i", 0.001, 0, 0.6145], ["Nb", "4i", 0.3311, 0, 0.2539], ["Nb", "4i", 0.3362, 0, 0.878], ["O", "4i", 0.1643, 0, 0.5707], ["O", "4i", 0.1669, 0, 0.3075], ["O", "4i", 0.1771, 0, 0.9333], ["O", "4i", 0.4943, 0, 0.1874], ["O", "8j", 0.0809, 0.2453, 0.4294], ["O", "8j", 0.0828, 0.2601, 0.066], ["O", "8j", 0.0869, 0.2539, 0.6925], ["O", "8j", 0.2467, 0.2482, 0.1875]], "relaxed_in": "r²SCAN+U (U = 2.5 eV on Fe)", "starting_structure": "a calculated one from the Open Quantum Materials Database"}, "ground_state": {"method": "r²SCAN+U", "program": "our DFT code", "energy_above_hull_meV_per_atom": 0, "magnetic_order": "antiferromagnetic"}, "notes_on_the_results": {"notes": ["The highest energy at which Ba 5p holds most of the states is −11.60 eV, and the next band begins 5.05 eV above that.", "The remaining notes are on the crystal's structure and ground state.", "The crystal's structure is within 0.1 Å of space group P-3m1.", "The crystal's relaxation began in space group P-3m1 with 39 atoms in the primitive cell, and didn't keep that symmetry.", "The electrons with a U may settle in several states, and this is the lowest that a search found in this cell."]}, "run_times": {"this_property": ["Our DFT code, r²SCAN+U single point with density of states, 2 runs (78 atoms, 45 k-points, 180-point k-mesh for the density of states, spin-polarised): 14 min each on 32 vCPUs (AMD EPYC).", "Of these, the runs added for the analysis of the shells (methods run: r²SCAN+U) used 7.2 vCPU-hours.", "Of these, the runs added for the analysis of the band edges (methods run: r²SCAN+U) used 7.3 vCPU-hours.", "A calculation may also rest on runs that weren't added for it."]}}